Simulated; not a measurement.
{"formula": "Ba2OS", "space_group": "Pmn2_1", "property": "Pockels effect", "method": {"name": "r²SCAN perturbation theory for χ⁽²⁾, the Raman tensors and the Born charges, and r²SCAN+rVV10 finite displacements for the vibrations at Γ, in a clamped cell at 0 K and at low optical frequency", "program": "The DFT code, with our own scripts for combining those by Veithen, Gonze and Ghosez's formula", "known_error": "In our tests on ten bulk crystals with gaps over 1.5 eV in r²SCAN, a main entry was typically 16% from the measured one and 0.6 to 1.3 times it, but three or four times off against films of AlN and GaN, and other entries were rougher."}, "notes": ["r is in Voigt's notation, with x, y and z along a, b and c. Symmetry gives the entries that aren't listed, and all change sign in the inverted crystal.", "Each largest value is over all polarisations of the light and directions of the field. The field's sense, which isn't given, is the one that makes r positive, and its parts' signs follow that.", "A field E changes the refractive index n by −n³rE/2.", "The remaining notes are on the crystal's structure and ground state.", "The gap in r²SCAN+rVV10 is typically 20 to 30% too narrow, by our tests."], "values": {"largest_r_pm_per_V": 6.1, "largest_n3r_pm_per_V": 54.0, "largest_n3r_over_the_permittivity_along_the_field_pm_per_V": 4.19, "of_the_largest_r": {"light_polarised": "along c", "field": "along c", "electrons_part_pm_per_V": 2.8, "ions_part_pm_per_V": 3.29, "clamped_permittivity_along_the_field": 12.9, "vibrations_that_give_most": [{"frequency_cm-1": 222, "part_pm_per_V": 2.45, "kinetic_energy": "82% on O and 12% on S"}, {"frequency_cm-1": 169, "part_pm_per_V": 0.49, "kinetic_energy": "59% on S, 25% on O and 16% on Ba"}]}, "r_pm_per_V": {"r33": 6.09, "r51": -5.54, "r42": -3.93, "r13": -3.75, "r23": -2.38}, "electrons_parts_pm_per_V": {"r33": 2.8, "r51": -0.9, "r42": -0.68, "r13": -0.9, "r23": -0.68}, "ions_parts_pm_per_V": {"r33": 3.29, "r51": -4.64, "r42": -3.25, "r13": -2.84, "r23": -1.7}, "refractive_indices_for_light_polarised": {"along a": 2.06, "along b": 2.072, "along c": 2.07}}, "structure": {"cell": {"a": 4.083, "b": 8.37, "c": 6.304}, "sites": [["Ba", "2a", 0, 0.0867, 0], ["Ba", "2a", 0, 0.6505, 0.0547], ["O", "2a", 0, 0.1193, 0.5964], ["S", "2a", 0, 0.6364, 0.5616]], "relaxed_in": "r²SCAN+rVV10", "starting_structure": "a calculated one from the Open Quantum Materials Database"}, "ground_state": {"method": "r²SCAN+rVV10", "program": "dft", "energy_above_hull_meV_per_atom": 78, "magnetic_order": "none"}, "notes_on_the_results": {"notes": ["The electrons' response keeps r²SCAN's own gap, which is about 2.6 eV on its k-mesh, though a mesh can miss the band edges. The cell is clamped, as above its acoustic resonances, so the part that a piezoelectric strain adds is left out.", "The product n³r is largest for about the same light and field as r.", "The ratio of n³r to the clamped permittivity along the field is largest for about the same light and field as r."]}, "run_times": {"this_property": ["r²SCAN DFPT Raman tensors and χ⁽²⁾ with their ground state (8 atoms, 72 k-points, 350-point k-mesh for the density and further k-points of its own for the field's response): 1.8 min on 16 vCPUs (Intel Xeon).", "r²SCAN+rVV10 finite-difference Γ-point phonons with their ground state (8 atoms, 80 k-points): 44 s on 16 vCPUs (Intel Xeon).", "r²SCAN DFPT permittivity and Born charges with their ground state (8 atoms, 80 k-points, further k-points of its own for the field's response): 18 s on 16 vCPUs (Intel Xeon).", "Together these used 45 vCPU-minutes."]}}